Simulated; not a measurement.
{"material": "amorphous Ga₃₀Ge₂₅Se₃₃Te₁₂", "nominal_atomic_percent": {"Ga": 30.0, "Ge": 25.0, "Se": 33.0, "Te": 12.0}, "how_its_cells_were_made": "A learned potential (a NEP) cooled 6 melts of about 100 atoms (starting temperature 1200 K) at 0.7 K/ps, under 0.3 GPa, and another, PET-MAD, annealed them. VASP, in r²SCAN+rVV10 without spin, then relaxed each glass's atoms and volume at 0 K. The melts were cooled under a load, which was chosen to bring six trial glasses near their measured densities. So fast a quench leaves more disorder than a real glass has, and the composition may really crystallise or unmix.", "cell": "Number 2 of 6. One cell's values scatter about the glass's.", "atoms_in_the_cell": {"Ga": 30, "Ge": 25, "Se": 33, "Te": 12}, "structure": {"method": "A learned potential's quench, last relaxed in r²SCAN+rVV10 by our DFT code.", "cubic_cell_side_angstrom": 13.835, "positions_angstrom": {"Ga": [[3.04, 7.26, 3.93], [9.58, 4.07, 12.63], [4.29, 5.89, 1.21], [8.84, 11.65, 12.62], [11.34, 3.58, 4.25], [12.39, 0.33, 10.7], [8.78, 9.75, 6.63], [11.85, 12.38, 3.51], [8.15, 4.74, 2.72], [3.61, 5.04, 6.99], [3.61, 6.88, 10.77], [8.79, 1.72, 9.74], [6.7, 9.73, 9.46], [0.22, 6.97, 6.66], [1.1, 10.85, 4.86], [8.66, 1.01, 3.28], [1.34, 13.61, 1.86], [3.04, 12.88, 12.09], [7.98, 11.88, 3.39], [2.16, 8.34, 7.23], [9.95, 7.05, 8.66], [11.92, 3.04, 8.1], [11.86, 1.84, 0.86], [2.53, 10.83, 0.79], [5.35, 2.07, 7.84], [3.79, 11.95, 8.42], [5.08, 0.42, 1.29], [0.23, 5.75, 1.5], [0.72, 9.63, 10.56], [7.03, 8.4, 3.2]], "Ge": [[10.97, 10.46, 9.54], [0.68, 2.93, 5.02], [7.87, 3.98, 9.93], [10.21, 4.77, 7.76], [10.17, 8.4, 10.64], [6.04, 2.36, 0.08], [1.19, 4.62, 6.78], [2.69, 1.5, 11.9], [12.24, 3.99, 2.02], [13.7, 8.29, 1.36], [2.78, 11.05, 10.42], [11.96, 8.08, 7.47], [3.16, 2.6, 4.26], [4.51, 3.15, 12.11], [8.83, 10.99, 1.24], [7.84, 4.21, 7.39], [3.51, 0.5, 7.87], [12.58, 2.01, 12.39], [13.35, 9.9, 12.75], [1.94, 1.35, 9.57], [5.52, 3.41, 9.91], [0.94, 2.35, 13.49], [3.64, 5.38, 12.73], [10.37, 7.2, 3.92], [8.36, 1.99, 13.2]], "Se": [[1.57, 7.45, 9.61], [13.03, 0.55, 2.65], [8.04, 8.72, 1.1], [7.03, 10.21, 4.88], [2.44, 5.22, 2.73], [9.58, 0.68, 1.07], [7.71, 7.98, 7.89], [10.91, 0.93, 8.87], [4.86, 5.62, 9.06], [11.34, 5.59, 5.59], [6.19, 11.73, 8.3], [7.9, 6.51, 4.41], [4.15, 7.25, 6.09], [0.44, 13.31, 9.51], [2.99, 1.54, 1.86], [7.74, 1.62, 7.48], [13.05, 12.02, 5.52], [2.5, 11.77, 3.05], [13.08, 10.12, 8.44], [9.75, 13.13, 4.6], [2.03, 8.58, 0.11], [12.32, 2.02, 5.84], [5.94, 4.06, 1.95], [10.84, 9.14, 5.49], [0.99, 12.48, 13.58], [5.15, 3.53, 5.87], [8.16, 9.49, 11.48], [9.54, 11.59, 8.02], [2.9, 10.54, 6.47], [8.01, 5.59, 11.69], [4.71, 8.09, 2.35], [11.63, 4.04, 11.49], [8.9, 3.1, 4.36]], "Te": [[0.49, 3.63, 9.14], [4.91, 11.94, 0.03], [2.04, 0.57, 5.73], [11.34, 10.52, 1.82], [0.61, 8.32, 4.07], [1.04, 4.96, 12.86], [11.42, 11.86, 11.76], [11.68, 7.77, 12.58], [4.67, 9.28, 11.18], [6.23, 0.08, 3.65], [7.63, 0.01, 11.53], [10.1, 5.37, 1.1]]}}, "density": {"method": "The volume that VASP's r²SCAN+rVV10 gave after the learned potential's quench.", "known_error": "It was about 4% under the measured density in 32 chalcogenide glasses and films.", "g_per_cm3": 5.04}, "thermal_conductivity": {"method": "Calculated by the harmonic theory of Allen and Feldman, in r²SCAN+rVV10 without spin, by our plane-wave PAW DFT code. That relaxed the cell's atoms again at its volume, to 0.003 eV/Å, and found its force constants by perturbation theory, at 420 eV and Γ. They were interpolated to 4×4×4 wavevectors, with the long-ranged forces of the Born charges. A mode's diffusivity sums its couplings to the others by the heat flux, and we gave that sum's delta function a Gaussian's standard deviation of 0.47 meV, which is four spacings of the lower half of the modes. The modes have Bose–Einstein statistics, and the structure is frozen at every temperature. Anharmonicity, the long free paths of sound waves, any electrons' heat and a film's interfaces are left out.", "known_error": "It usually reads low, and it failed its check on changes. For about 35 chalcogenide glasses and films at room temperature, it gave a median of about 0.75 of the measured value, and 0.6 to 1.15 for eight in ten. Most bulk selenides read about 0.7, as did Ge₂Sb₂Te₅, the best-measured film, while one laboratory's films and two Te-rich glasses mostly read high. It followed the changes among bulk Ge–Ga–Se glasses, but among like tellurides it did worse than assuming none. Other temperatures are unchecked, and many such glasses soften or crystallise below 600 K.", "at_300_k_w_per_m_k": 0.228, "along_x_y_and_z_at_300_k_w_per_m_k": [0.238, 0.227, 0.219], "by_temperature_w_per_m_k": {"100 K": 0.198, "150 K": 0.215, "200 K": 0.222, "250 K": 0.226, "300 K": 0.228, "400 K": 0.23, "500 K": 0.231, "600 K": 0.232}}, "dielectric_response": {"method": "Perturbation theory in r²SCAN+rVV10 by our DFT code, on one shifted k-point, with the ions' part from the harmonic modes at Γ. One soft mode can dominate that part in a cell.", "known_error": "These weren't checked against measurements, and defect levels in a quenched cell's gap can inflate them. In 99 chalcogenide cells the electronic constant was a median 6% above that of a method in VASP, and the static one 9%. In this cell, the program warned that the k-points may be too few for this response.", "electronic_dielectric_constant": 11.5, "static_dielectric_constant": 16.7, "mean_born_charges_e": {"Ga": 2.27, "Ge": 0.87, "Se": -2.13, "Te": -1.61}}, "run_times": ["r²SCAN+rVV10 relaxation, perturbation theory with a field and Allen–Feldman sums in our DFT code (100 atoms): 3,635 s on 16 vCPUs (AMD EPYC)."]}